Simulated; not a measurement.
{"series": "recombinative desorption, as the cover of the other sites changes (reaction: Cl* + H* → HCl(g); crystal: Ge; face: (001)-2×1; strain: strained by +1.5% in its plane; at neighbouring atoms of two dimers in one row (Ge–Cl and Ge–H))", "what_changes": "the cover of the other sites", "about": "These values are gathered from the members' own records, and the series may have further members that aren't given here. A pair of members is compared in the methods that have both. The methods disagree on it if two put it in opposite orders, each by more than any stated margin, and it's otherwise too close to tell if one is within that margin. Signs are counted likewise. A percentage is null where the mean size is within the margin. Agreement between methods doesn't show that they're right.", "quantities": [{"quantity": "the largest rise on the whole way from the reactants to the products, any desorption included, in eV", "methods_and_checks": [{"for": ["H"], "about": "Plane-wave PAW DFT on slabs in the DFT code, with no zero-point terms. A learned potential proposed the structures, r²SCAN+rVV10 converged them, and any other method is a single point on those. This sort of step missed our check against measurements. Against 6 measured barriers to the desorption of H₂ from Si, Ge and diamond, and of HCl and HBr from Ge, with zero-point terms added and the lowest of our mechanisms for each, r²SCAN+rVV10 was off by 0.33 eV on average (15% of their mean size), and too high in 4. On the same structures the error was 0.34 eV (15%) in HSE06-D3(BJ), 0.43 eV (19%) in rev-vdW-DF2, 0.49 eV (21%) in RPBE. Of 8 differences over 0.3 eV between those cases, r²SCAN+rVV10 had the right sign in 8, and was off by 0.63 eV (39%) on average. Most of the references rest on desorption peaks with an assumed prefactor, and are uncertain by about 15%. The largest misses, on diamond, are each for one mechanism. RPBE has no dispersion term, so can put a state that dispersion binds, as it does a large adsorbed molecule, far too high. The methods' agreement is therefore also counted without it. A value “on a cluster” is a hybrid's on the slab, corrected to the named method on a cluster that is cut from it, and so isn't independent of that hybrid's."}, {"for": ["none"], "about": "Plane-wave PAW DFT on slabs in the DFT code, with no zero-point terms. A learned potential proposed the structures, r²SCAN+rVV10 converged them, and any other method is a single point on those. This sort of step missed our check against measurements. Against 6 measured barriers to the desorption of H₂ from Si, Ge and diamond, and of HCl and HBr from Ge, with zero-point terms added and the lowest of our mechanisms for each, r²SCAN+rVV10 was off by 0.33 eV on average (15% of their mean size), and too high in 4. On the same structures the error was 0.34 eV (15%) in HSE06-D3(BJ), 0.43 eV (19%) in rev-vdW-DF2, 0.49 eV (21%) in RPBE. Of 8 differences over 0.3 eV between those cases, r²SCAN+rVV10 had the right sign in 8, and was off by 0.63 eV (39%) on average. Most of the references rest on desorption peaks with an assumed prefactor, and are uncertain by about 15%. The largest misses, on diamond, are each for one mechanism. RPBE has no dispersion term, so can put a state that dispersion binds, as it does a large adsorbed molecule, far too high. The methods' agreement is therefore also counted without it."}], "members": [{"member": "H", "note": "No saddle was found.", "r²SCAN+rVV10": 2.36, "HSE06-D3(BJ)": 2.35, "rev-vdW-DF2": 1.92, "RPBE": 1.66, "ωB97M-V on a cluster": 2.46}, {"member": "none", "r²SCAN+rVV10": 1.81, "HSE06-D3(BJ)": 1.73, "rev-vdW-DF2": 1.48, "RPBE": 1.24}], "agreement": {"margin": 0.03, "all methods but RPBE and ωB97M-V on a cluster": {"on_each_member's_sign": {"agree": 2, "disagree": 0}, "on_each_pair's_order": {"agree": 1, "disagree": 0}}, "all methods": {"on_each_member's_sign": {"agree": 2, "disagree": 0}, "on_each_pair's_order": {"agree": 1, "disagree": 0}}, "HSE06-D3(BJ) against r²SCAN+rVV10": {"on_each_member's_sign": {"agree": 2, "disagree": 0}, "on_each_pair's_order": {"agree": 1, "disagree": 0}, "mean_difference": -0.045, "mean_absolute_difference_as_percent_of_the_mean_size": 2.2, "mean_absolute_difference_in_changes_between_members_as_percent_of_their_mean_size": 12.7}, "rev-vdW-DF2 against r²SCAN+rVV10": {"on_each_member's_sign": {"agree": 2, "disagree": 0}, "on_each_pair's_order": {"agree": 1, "disagree": 0}, "mean_difference": -0.385, "mean_absolute_difference_as_percent_of_the_mean_size": 18.5, "mean_absolute_difference_in_changes_between_members_as_percent_of_their_mean_size": 20.0}, "RPBE against r²SCAN+rVV10": {"on_each_member's_sign": {"agree": 2, "disagree": 0}, "on_each_pair's_order": {"agree": 1, "disagree": 0}, "mean_difference": -0.635, "mean_absolute_difference_as_percent_of_the_mean_size": 30.5, "mean_absolute_difference_in_changes_between_members_as_percent_of_their_mean_size": 23.6}}}, {"quantity": "the reaction energy, in eV", "methods_and_checks": [{"for": ["H"], "about": "Plane-wave PAW DFT on slabs in the DFT code, with no zero-point terms. A learned potential proposed the structures, r²SCAN+rVV10 converged them, and any other method is a single point on those. This sort of step missed our check against measurements. Against 6 measured barriers to the desorption of H₂ from Si, Ge and diamond, and of HCl and HBr from Ge, with zero-point terms added and the lowest of our mechanisms for each, r²SCAN+rVV10 was off by 0.33 eV on average (15% of their mean size), and too high in 4. On the same structures the error was 0.34 eV (15%) in HSE06-D3(BJ), 0.43 eV (19%) in rev-vdW-DF2, 0.49 eV (21%) in RPBE. Of 8 differences over 0.3 eV between those cases, r²SCAN+rVV10 had the right sign in 8, and was off by 0.63 eV (39%) on average. Most of the references rest on desorption peaks with an assumed prefactor, and are uncertain by about 15%. The largest misses, on diamond, are each for one mechanism. RPBE has no dispersion term, so can put a state that dispersion binds, as it does a large adsorbed molecule, far too high. The methods' agreement is therefore also counted without it. A value “on a cluster” is a hybrid's on the slab, corrected to the named method on a cluster that is cut from it, and so isn't independent of that hybrid's."}, {"for": ["none"], "about": "Plane-wave PAW DFT on slabs in the DFT code, with no zero-point terms. A learned potential proposed the structures, r²SCAN+rVV10 converged them, and any other method is a single point on those. This sort of step missed our check against measurements. Against 6 measured barriers to the desorption of H₂ from Si, Ge and diamond, and of HCl and HBr from Ge, with zero-point terms added and the lowest of our mechanisms for each, r²SCAN+rVV10 was off by 0.33 eV on average (15% of their mean size), and too high in 4. On the same structures the error was 0.34 eV (15%) in HSE06-D3(BJ), 0.43 eV (19%) in rev-vdW-DF2, 0.49 eV (21%) in RPBE. Of 8 differences over 0.3 eV between those cases, r²SCAN+rVV10 had the right sign in 8, and was off by 0.63 eV (39%) on average. Most of the references rest on desorption peaks with an assumed prefactor, and are uncertain by about 15%. The largest misses, on diamond, are each for one mechanism. RPBE has no dispersion term, so can put a state that dispersion binds, as it does a large adsorbed molecule, far too high. The methods' agreement is therefore also counted without it."}], "members": [{"member": "H", "r²SCAN+rVV10": 2.36, "HSE06-D3(BJ)": 2.35, "rev-vdW-DF2": 1.92, "RPBE": 1.66, "ωB97M-V on a cluster": 2.46}, {"member": "none", "r²SCAN+rVV10": 1.81, "HSE06-D3(BJ)": 1.73, "rev-vdW-DF2": 1.48, "RPBE": 1.17}], "agreement": {"margin": 0.03, "all methods but RPBE and ωB97M-V on a cluster": {"on_each_member's_sign": {"agree": 2, "disagree": 0}, "on_each_pair's_order": {"agree": 1, "disagree": 0}}, "all methods": {"on_each_member's_sign": {"agree": 2, "disagree": 0}, "on_each_pair's_order": {"agree": 1, "disagree": 0}}, "HSE06-D3(BJ) against r²SCAN+rVV10": {"on_each_member's_sign": {"agree": 2, "disagree": 0}, "on_each_pair's_order": {"agree": 1, "disagree": 0}, "mean_difference": -0.045, "mean_absolute_difference_as_percent_of_the_mean_size": 2.2, "mean_absolute_difference_in_changes_between_members_as_percent_of_their_mean_size": 12.7}, "rev-vdW-DF2 against r²SCAN+rVV10": {"on_each_member's_sign": {"agree": 2, "disagree": 0}, "on_each_pair's_order": {"agree": 1, "disagree": 0}, "mean_difference": -0.385, "mean_absolute_difference_as_percent_of_the_mean_size": 18.5, "mean_absolute_difference_in_changes_between_members_as_percent_of_their_mean_size": 20.0}, "RPBE against r²SCAN+rVV10": {"on_each_member's_sign": {"agree": 2, "disagree": 0}, "on_each_pair's_order": {"agree": 1, "disagree": 0}, "mean_difference": -0.67, "mean_absolute_difference_as_percent_of_the_mean_size": 32.1, "mean_absolute_difference_in_changes_between_members_as_percent_of_their_mean_size": 10.9}}}]}